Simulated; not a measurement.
{"formula": "TlSc2IO8", "space_group": "Cmmm", "property": "band gap", "method": {"name": "HSE06, without phonons or spin–orbit coupling, but for the values that name the coupling", "program": "dft", "known_error": "In our tests on 150 semiconductors to which it gave 1 to 4 eV, HSE06 missed the measured gap by 0.3 eV on average, and was up to about 1 eV too narrow in ionic ones."}, "notes": ["HSE06's band edges were sought on its k-mesh, at points where the ground state's bands lie at or near their edges, and where its own levels pointed to a narrower gap. So a place that symmetry doesn't fix is usually taken from those bands, and is only rough.", "The change that spin–orbit coupling makes to the gap is from HSE06 made self-consistent with it.", "In our tests on five halides of Tl or Pb, HSE06's gap with the coupling was 0.4 to 1.0 eV narrower than the measured one.", "Coordinates of k are in the reciprocal axes of the conventional cell."], "values": {"band_gap_eV": 2.97, "gap_type": "indirect", "valence_top_at": "near k = (0.5, 0, 0.5)", "conduction_bottom_at": "Γ", "least_direct_gap_eV": 3.09, "least_direct_gap_at": "Γ", "band_gap_with_spin_orbit_eV": 2.96, "least_direct_gap_with_spin_orbit_eV": 3.11}, "structure": {"cell": {"a": 6.596, "b": 6.78, "c": 6.654}, "sites": [["Tl", "2a", 0, 0, 0], ["Sc", "4l", 0, 0.5, 0.2486], ["I", "2d", 0, 0, 0.5], ["O", "4g", 0.3137, 0, 0], ["O", "4h", 0.2849, 0, 0.5], ["O", "8n", 0, 0.1916, 0.2958]], "relaxed_in": "r²SCAN", "starting_structure": "a calculated one from the Alexandria database"}, "ground_state": {"method": "r²SCAN", "program": "dft", "energy_above_hull_meV_per_atom": 0, "band_gap_eV": 1.94, "band_gap_with_spin_orbit_eV": 1.95, "magnetic_order": "none"}, "run_times": {"this_property": ["HSE06 single point with band energies (12 atoms, 64 k-points, bands at 2 k-points): 25 s on 16 vCPUs (Intel Xeon).", "HSE06 single point (12 atoms, 32 k-points): 16 s on 16 vCPUs (Intel Xeon).", "HSE06+SOC single point (12 atoms, 32 k-points): 52 s on 16 vCPUs (Intel Xeon).", "Together these used 25 vCPU-minutes."]}}